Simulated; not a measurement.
{"formula": "Ti2SnO6", "space_group": "P-31m", "property": "point defect", "of": {"defect": "Al on Sn's site"}, "method": {"name": "DD-RSH-CAM supercell at one k-point, with the atoms held where r²SCAN left them after a search in PBEsol, and corrected for its size", "program": "VASP 6.6.1, with our DFT code for the band gap and the permittivities, and pydefect 0.10.1 for the correction", "known_error": "Four deep acceptors' levels were 0.4 to 1.2 eV deeper than measured."}, "notes": ["Charges from +3 to −1 were calculated, in a supercell of 72 atoms whose images lie 10.0 Å apart. There, at one mean-value k-point, away from Γ, VASP relaxed 15 defect structures with PBEsol, and then, with r²SCAN, the best at each charge that the defect held. A relaxation stops, often at its first step in the second functional, once it is predicted to gain under 4 meV more in the first or 8 meV in the second, and that gain is counted. One that runs out of steps may have up to 50 meV left. The size correction (after Kumagai and Oba) uses a static permittivity of 18 to 58 by axis.", "VASP then ran DD-RSH-CAM on four of the defect's structures and on the perfect cell, with the atoms held. Those are the states that were stable in r²SCAN or might become so, and the hybrid hasn't tested any other charge. The valence-band top is the perfect cell's highest level, moved by r²SCAN's step from its k-point to the true top, and the gap of 4.4 eV is DD-RSH-CAM's by our DFT code. These values leave out spin–orbit coupling, which hardly changes the ground state's gap. DD-RSH-CAM's share of exact exchange falls from 100% at short range to 18% at long range, which is the inverse of the crystal's electronic permittivity, and is half way between at 0.3 Å. Where a band edge is made of d levels whose shell isn't full, DD-RSH-CAM's gap can be far too wide: by 1 to 3 eV in the monoxides from MnO to NiO (Liu et al., 2020, J. Phys.: Condens. Matter 32, 015502). In our tests it is 0.7 eV too wide in TiO₂, whose shell is empty, and in LiCoO₂, whose cobalt has no moment, it is 6.5 eV where HSE06 gives 4.2.", "Only the nearest neighbours are listed, so longer bonds may be left out.", "The remaining notes are on the crystal's structure and ground state.", "The gap in r²SCAN is typically 20 to 30% too narrow, by our tests."], "caution": "Some of these results are doubtful; see the notes after them.", "structure": {"cell": {"a": 5.012, "c": 4.449}, "sites": [["Ti", "2c", "1/3", "2/3", 0], ["Sn", "1b", 0, 0, 0.5], ["O", "6k", 0.3435, 0, 0.2356]], "relaxed_in": "r²SCAN", "starting_structure": "a calculated one from the Alexandria database"}, "values": {"host_band_gap_eV": 4.37, "stable_charges": null, "transition_levels": [{"charges": "+2/0", "above_valence_band_eV": null, "below_conduction_band_eV": null}, {"charges": "0/-1", "above_valence_band_eV": 1.69, "below_conduction_band_eV": 2.68}]}, "ground_state": {"method": "r²SCAN", "program": "our DFT code", "energy_above_hull_meV_per_atom": 45, "magnetic_order": "none"}, "notes_on_the_results": {"notes": ["The study in r²SCAN has these doubts. The closed shell at a charge of +1 came out unstable beside a stable open one, from whose structure it wasn't started. So a lower form or spin of it may have been missed, and its energy and levels aren't settled. The hybrid ran only on its structures, so a level beside a charge of +1 isn't settled here either.", "As the Fermi level rises through the gap, the defect's charge seems to go from +2 to 0, then −1. (+2/0) isn't settled, and came out 1.61 eV above the valence-band top and 2.76 eV below the conduction-band bottom. It takes more than one electron at once (negative U), and there the charge +1 lies 0.57 eV higher. (0/−1) lies 1.69 eV above the valence-band top and 2.68 eV below the conduction-band bottom.", "Counting from the valence-band top, the study from r²SCAN's energies, in HSE06's gap of 3.5 eV, has (+2/−1) at 0.86 eV. That puts (+2/−1) 2.61 eV below HSE06's conduction-band bottom. Not all of that study's levels are settled.", "At a charge of −1, it has 6 O at 2.00 Å, where Sn had 6 O at 2.09 Å. At a charge of 0, with one unpaired electron and 76% of the atoms' spin on one O, it has 6 O at 1.94 to 2.02 Å, where Sn had 6 O at 2.09 Å. At a charge of +2, with one unpaired electron and 92% of the atoms' spin on two O, it has 6 O at 1.79 to 2.05 Å, where Sn had 6 O at 2.09 Å, and lies 0.4 Å off the site, and 2 O atoms have moved 0.8 Å towards the defect's site, and two O have formed a bond of 1.38 Å.", "At a charge of +2, DD-RSH-CAM leaves a force of 3.0 eV/Å, net of any in the perfect cell, on an atom, so that state might gain up to some tenths of an eV by relaxing."]}, "run_times": {"this_property": ["Our DFT code, r²SCAN DFPT permittivity and Born charges with their ground state (9 atoms, 150 k-points, further k-points of its own for the field's response): 13 s on 4 vCPUs (Intel Xeon 6975P-C).", "Our DFT code, RPA@r²SCAN dielectric matrix at one q-point with its ground state (9 atoms, 2×2×2 k-mesh, 869 empty bands, 150 eV screening cutoff): 7 s on 4 vCPUs (AMD EPYC).", "Our DFT code, DD-RSH-CAM single point (9 atoms, 5×5×5 k-mesh): 17 s on 16 vCPUs (Intel Xeon).", "Our DFT code, DD-RSH-CAM's screened stand-in single point with band energies (9 atoms, 5×5×5 k-mesh, bands at 5 k-points): 53 s on 16 vCPUs (Intel Xeon).", "Our DFT code, r²SCAN single point (9 atoms, 5×5×5 k-mesh): 5 s on 4 vCPUs (Intel Xeon 6975P-C).", "Our DFT code, HSE06 single point with band energies (9 atoms, 5×5×5 k-mesh, bands at 5 k-points): 22 s on 16 vCPUs (AMD EPYC).", "Our DFT code, r²SCAN single point with band energies (9 atoms, 252 k-points, bands at 4 k-points): 5 s on 4 vCPUs (Intel Xeon 6975P-C).", "Our DFT code, r²SCAN DFPT Γ-point phonons, permittivity and Born charges with their ground state (9 atoms, 150 k-points, further k-points of its own for the field's response): 42 s on 4 vCPUs (Intel Xeon 6975P-C).", "pydefect, finite-size charge corrections, 23 runs: 2 to 4 s each on 4 vCPUs, summing to 57 s.", "Its runs, timed or not, include those on the perfect crystal, and the semilocal search for the defect's structures."]}}